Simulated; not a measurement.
{"material": "amorphous Ge₁₀S₇₄Te₁₁Se₅", "family": "selector and phase-change alloys", "design": {"base": "S", "second": "Se", "second_percent": 5, "third": "Te", "third_percent": 11, "fourth": "Ge", "fourth_percent": 10}, "nominal_atomic_percent": {"Ge": 10.0, "S": 74.0, "Se": 5.0, "Te": 11.0}, "method": "One cell of this glass, which learned potentials quenched from the melt and DFT then relaxed. One cell's values scatter about the glass's. The melts were cooled under a load, which was chosen to bring six trial glasses near their measured densities. So fast a quench leaves more disorder than a real glass has, and the composition may really crystallise or unmix. VASP then calculated the cells in r²SCAN+rVV10 at one k-point, without spin. A cell counts as relaxed if no force is over 0.15 eV/Å. A learned potential proposes how the ions follow a strain or a field, and directions in which it slides are pinned. That can leave one cell's modulus a fifth too high. The moduli are Voigt's averages, an upper bound. Neighbours are counted within 0.4 Å of the sum of their covalent radii but not across four-membered rings, and their means are over the atoms. The mean bond length averages each kind of bond's median. The formation energy is from the elements' crystals and molecules, whose runs had their own cutoff and k-meshes, with no correction. The electrons' responses are plain r²SCAN's. The spectrum is of independent electrons on a finer mesh, with the empty bands raised by HSE06's shift. Tauc's line is fitted where α is 100,000 to 400,000 per cm. The index is at 1550 nm, from that spectrum alone. The index leaves out the defects' absorption, below the Tauc gap or under 0.25 eV in r²SCAN. A nearly gapless cell's index can be a fifth from the others'.", "check_against_measurements": {"summary": "Against measurements on chalcogenide films and glasses, this method's mean error, and its root-mean-square error in a change, were: density 3% low and 4% (32 cases, and 1 with no value); Young's modulus 14% low and 20% (32 cases); index 7% high and 11% (18 cases); dielectric constant κ 4% high and 24% (8 cases, and 2 with no value); Tauc gap 22% low and 29% (27 cases). Over amorphous materials of all sorts, they were 1% high and 2% for 50 bond lengths, and 1% high and 13% for 53 coordination numbers. Between like materials the Tauc gap did no better than predicting no change. There were too few cases to judge dielectric constant κ. No formation energy or thermal conductivity was compared.", "properties": {"density": {"bar": "met", "least_change_taken_as_resolved": "10%"}, "Young's modulus": {"bar": "missed, with an error in a change of 20%, against a bar of 13% and 44% for predicting no change", "least_change_taken_as_resolved": "22%"}, "refractive index": {"bar": "missed, with an error in a change of 11%, against a bar of 3.5% and 22% for predicting no change", "least_change_taken_as_resolved": "13%"}, "mean bond length": {"bar": "missed, with an error in a change of 2.7% among films, against a bar of 2% and 22% for predicting no change", "least_change_taken_as_resolved": "4%"}, "mean coordination number": {"bar": "missed, with an error in a change of 13% (15% among films), against a bar of 10% and 69% for predicting no change", "least_change_taken_as_resolved": "17%"}}, "failed": {"Tauc gap, between like materials": "an error in a change of 29%, against a bar of 9% and 24% for predicting no change"}}, "atoms_in_the_cell": {"Ge": 10, "S": 74, "Se": 5, "Te": 11}, "density_g_per_cm3": 2.867, "youngs_modulus_gpa": 12.934, "mean_coordination": 2.22, "mean_bond_length_angstrom": 2.223, "formation_energy_ev_per_atom": -0.005, "bulk_modulus_gpa": 8.805, "shear_modulus_gpa": 5.152, "failures": [], "structure_from_the_learned_potential": {"cubic_cell_side_angstrom": 14.052, "positions_angstrom": {"Ge": [[0.856, 7.931, 11.622], [7.311, 13.963, 0.172], [0.995, 8.648, 4.548], [12.544, 1.58, 11.971], [13.324, 10.924, 4.729], [8.522, 4.345, 6.289], [5.613, 2.394, 12.748], [2.718, 6.437, 13.821], [12.079, 7.396, 9.787], [10.53, 4.945, 8.278]], "S": [[7.566, 6.447, 0.611], [12.899, 6.964, 11.791], [5.024, 10.047, 1.187], [1.28, 10.722, 3.79], [12.936, 12.705, 6.024], [2.634, 1.353, 4.721], [5.581, 3.278, 10.709], [1.031, 3.802, 5.981], [13.425, 12.17, 7.948], [10.043, 6.518, 9.76], [6.142, 8.095, 8.235], [7.728, 1.776, 13.087], [6.357, 13.835, 10.599], [11.86, 9.542, 9.313], [14.009, 11.331, 11.525], [8.822, 3.529, 8.354], [5.084, 3.953, 0.197], [12.062, 13.704, 0.669], [8.933, 5.817, 1.925], [4.19, 6.73, 1.475], [2.285, 13.758, 3.611], [2.917, 3.197, 8.562], [1.592, 8.357, 13.656], [8.212, 12.373, 12.872], [7.552, 9.048, 5.393], [11.242, 1.402, 5.774], [5.702, 2.445, 3.427], [10.71, 8.031, 3.729], [14.045, 1.575, 8.883], [10.412, 5.529, 6.139], [9.113, 8.983, 6.705], [12.673, 4.449, 8.744], [3.948, 8.619, 2.207], [10.219, 10.021, 3.616], [3.782, 6.243, 11.867], [12.242, 1.24, 9.75], [6.759, 5.664, 5.846], [13.277, 9.013, 5.882], [0.726, 1.842, 5.513], [0.463, 7.574, 2.674], [4.942, 8.591, 9.774], [10.62, 7.108, 1.912], [9.548, 11.923, 7.949], [9.236, 1.143, 5.728], [8.258, 9.472, 0.463], [2.813, 9.688, 7.007], [4.394, 3.297, 6.713], [11.84, 4.176, 0.165], [8.544, 6.153, 12.79], [11.784, 13.663, 12.69], [12.678, 10.375, 12.648], [4.77, 10.992, 12.073], [7.197, 11.036, 5.005], [1.444, 4.756, 4.241], [2.103, 6.279, 10.683], [5.083, 13.947, 0.618], [8.516, 2.754, 4.702], [4.3, 0.584, 12.883], [3.601, 11.359, 6.101], [13.288, 6.342, 8.191], [9.418, 13.3, 9.402], [12.624, 2.508, 2.789], [5.712, 1.936, 7.068], [1.269, 4.723, 0.06], [9.312, 11.211, 0.086], [0.662, 1.659, 12.53], [7.625, 0.268, 9.104], [2.827, 8.067, 5.749], [6.946, 9.97, 1.977], [11.207, 3.326, 12.469], [10.949, 3.312, 1.792], [11.907, 10.974, 2.955], [7.006, 6.304, 11.529], [13.835, 12.776, 1.085]], "Se": [[1.209, 3.747, 12.058], [8.33, 13.932, 2.31], [1.151, 9.829, 10.267], [4.066, 1.898, 9.756], [11.862, 0.697, 3.728]], "Te": [[8.231, 9.924, 8.77], [6.183, 0.079, 3.651], [4.584, 12.157, 10.059], [5.869, 11.806, 6.893], [1.208, 13.505, 8.708], [13.362, 5.614, 3.415], [6.315, 8.928, 11.781], [5.368, 5.548, 7.79], [1.573, 0.409, 1.342], [10.556, 10.037, 11.267], [3.834, 2.97, 2.011]]}}, "structure_relaxed_by_dft": {"cubic_cell_side_angstrom": 14.156, "positions_angstrom": {"Ge": [[1.187, 8.249, 11.884], [7.704, 14.137, 0.414], [0.641, 8.65, 4.509], [12.93, 1.757, 12.055], [12.978, 10.878, 4.588], [8.696, 4.401, 6.667], [5.826, 2.471, 13.276], [2.776, 6.746, 0.104], [12.467, 7.585, 9.978], [10.77, 5.096, 8.609]], "S": [[7.192, 6.843, 0.091], [13.367, 7.203, 11.973], [5.015, 10.165, 1.043], [0.938, 10.778, 3.886], [12.351, 12.639, 5.828], [2.863, 1.005, 4.972], [5.768, 3.476, 11.265], [1.81, 4.059, 5.411], [13.135, 12.247, 7.694], [10.477, 6.619, 10.19], [5.746, 7.96, 8.181], [7.982, 1.991, 13.618], [6.8, 13.988, 10.494], [11.985, 9.71, 9.48], [0.053, 11.572, 11.716], [8.976, 3.767, 8.801], [5.079, 3.907, 0.665], [12.293, 13.839, 0.658], [8.45, 5.921, 1.386], [4.174, 6.938, 1.877], [2.112, 13.674, 3.85], [2.886, 3.646, 9.325], [1.829, 8.764, 13.941], [8.631, 12.753, 13.03], [6.482, 8.762, 4.966], [12.155, 2.056, 5.641], [6.134, 2.25, 3.867], [10.385, 7.872, 3.393], [14.134, 1.512, 8.75], [10.455, 5.797, 6.512], [8.261, 8.55, 5.872], [12.969, 4.578, 8.835], [4.057, 8.929, 2.364], [10.0, 9.903, 3.401], [4.089, 6.574, 12.453], [12.45, 1.298, 9.859], [6.796, 5.36, 5.993], [12.935, 8.959, 5.744], [1.277, 2.136, 5.793], [0.198, 7.59, 2.618], [4.747, 8.974, 9.585], [10.219, 7.009, 1.543], [8.957, 11.212, 7.464], [10.326, 1.51, 6.295], [8.23, 9.718, 0.202], [2.392, 9.238, 7.215], [4.51, 2.725, 7.025], [11.714, 4.319, 0.003], [8.38, 6.678, 12.479], [12.2, 13.907, 12.771], [12.94, 10.568, 12.86], [4.823, 11.294, 11.843], [6.111, 10.775, 4.734], [1.39, 4.428, 3.441], [2.566, 6.61, 11.084], [5.489, 13.885, 0.79], [8.898, 2.609, 5.315], [4.745, 0.503, 13.179], [2.999, 11.113, 6.635], [13.531, 6.487, 8.289], [9.4, 12.461, 8.985], [12.816, 2.598, 2.341], [5.421, 1.554, 8.284], [1.107, 5.206, 0.079], [9.494, 11.331, 0.069], [0.879, 2.003, 12.763], [8.048, 14.032, 8.89], [2.464, 7.928, 5.624], [6.953, 10.364, 1.731], [11.445, 3.421, 12.33], [10.943, 3.188, 1.503], [11.678, 10.869, 2.735], [7.114, 6.796, 10.925], [14.025, 12.861, 1.151]], "Se": [[1.442, 4.116, 12.282], [8.794, 13.952, 2.51], [1.269, 10.088, 10.429], [4.054, 2.289, 10.374], [12.483, 0.954, 3.708]], "Te": [[8.111, 8.973, 8.331], [6.696, 14.06, 3.943], [4.692, 12.792, 10.026], [5.381, 11.53, 6.955], [0.954, 13.484, 8.228], [13.377, 5.508, 3.322], [6.455, 9.346, 11.293], [5.157, 4.994, 7.734], [1.774, 0.215, 1.498], [10.854, 10.214, 11.54], [4.173, 2.662, 2.539]]}}, "run_times": ["melt and quench on a learned NEP in LAMMPS, and an anneal on PET-MAD-S 1.6, 6 runs (100 atoms): 1,057 to 2,474 s each on 4 vCPUs (AMD EPYC).", "r²SCAN+rVV10 relaxation in VASP, 6 runs (100 atoms): 642 to 2,337 s each on 16 vCPUs (AMD EPYC, Intel Xeon).", "r²SCAN response to a field in VASP, with no result, 2 runs: 109 to 123 s each on 16 vCPUs (AMD EPYC).", "r²SCAN+rVV10 elastic constants in VASP, 5 runs (100 atoms): 1,090 to 1,408 s each on 16 vCPUs (AMD EPYC, Intel Xeon).", "HSE06 levels in VASP, 4 runs (100 atoms): 169 to 1,323 s each on 16 vCPUs (AMD EPYC).", "r²SCAN optical spectrum in VASP, 4 runs (100 atoms): 604 to 780 s each on 16 vCPUs (AMD EPYC, Intel Xeon).", "r²SCAN response to a field in VASP, 2 runs (100 atoms): 1,781 to 3,397 s each on 16 vCPUs (AMD EPYC, Intel Xeon).", "r²SCAN+rVV10 force constants in VASP, 2 runs (100 atoms): 555 to 701 s each on 16 vCPUs (AMD EPYC, Intel Xeon).", "r²SCAN+rVV10 elastic constants in VASP, with no result: 179 s on 16 vCPUs (Intel Xeon)."]}